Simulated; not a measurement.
{"formula": "La3AlO", "space_group": "Cmcm", "property": "magnetic ground state among collinear orders", "method": {"name": "r²SCAN+rVV10", "program": "dft", "known_error": "On metals with no moment on V to Ni or in an f shell in our tests, it told rightly whether a magnet has a net moment or is an antiferromagnet in 4 of 7, gave moments to 7 of 18 that have no magnetic order, and made weak magnets' moments several times too large. Its competing phases and elements may have used any of our builds. Put on one zero, their energies agreed within 0.13 meV per atom in nine of ten, but about one magnetic run in fifty ended in another state."}, "notes": ["The moments are spins alone, and a site's is that within a sphere whose radius is about 0.4 of its atom's shortest bond.", "A label such as La1 counts that element's sites, in the structure's order."], "caution": "Some of these results are doubtful; see the notes after them.", "structure": {"cell": {"a": 3.859, "b": 12.96, "c": 10.202}, "sites": [["La", "4c", 0, 0.0448, 0.25], ["La", "8f", 0, 0.3723, 0.0443], ["Al", "4c", 0, 0.7441, 0.25], ["O", "4a", 0, 0, 0]], "relaxed_in": "r²SCAN+rVV10", "starting_structure": "a calculated one from the Alexandria database"}, "values": {"magnetic_order": "antiferromagnetic", "kind_of_order_is_decided_in_this_method": true, "net_moment_μB_per_formula_unit": 0.0, "site_moments_μB": {"La1": [0.05, -0.05], "La2": [0.07, -0.07], "Al": [0.03, -0.03]}, "list_of_orders": [{"order": "spins opposed in half of the La2–La2 pairs at 3.42 Å, all of the bridged La2–La2 pairs at 3.85 Å and half of the La2–La2 pairs at 5.15 Å", "energy_meV_per_magnetic_atom": -4.6}, {"order": "spins opposed in none of the La2–La2 pairs at 3.42 Å, all of the bridged La2–La2 pairs at 3.85 Å and all of the La2–La2 pairs at 5.15 Å", "energy_meV_per_magnetic_atom": -4.4}, {"order": "spins opposed in all of the La2–La2 pairs at 3.42 Å, none of the La1–La2 pairs at 3.61 Å, none of the bridged La2–La2 pairs at 3.85 Å, all of the La2–La2 pairs at 5.15 Å and all of the La1–La1 pairs at 5.23 Å", "energy_meV_per_magnetic_atom": -3.8}, {"order": "parallel spins", "energy_meV_per_magnetic_atom": 0}]}, "ground_state": {"method": "r²SCAN+rVV10", "program": "dft", "energy_above_hull_meV_per_atom": 96}, "notes_on_the_results": {"notes": ["By their coarse meshes of k-points, the list's energies can be several meV off.", "The crystal lies 96 meV per atom above another structure of this formula, one from the Materials Project in space group Pm-3m.", "Spins are opposed in all of the La2–La2 pairs at 3.43 Å and in all of the La1–La2 pairs at 3.62 Å. The pairs that O bridges at over 140° are La–O–La at 5.16 Å (180°) and 5.23 Å (180°), all opposed. Each spin is spread over several atoms or lies between them. The spin density's absolute value adds up to 0.99 μB per formula unit, and the moments within atomic spheres, without their signs, to 0.22. The state that counts as parallel spins has a net moment of 0.52 μB per formula unit. DFT often gives a metal weak moments that the real one lacks, so this one's may not be real.", "This is the lowest state found from 16 collinear starts. The list's distances and energies, per La, are from rougher runs with fewer k-points, on the structure relaxed from parallel spins. The order that ends lowest has all of La2–La2 at 3.42 Å, all of La1–La2 at 3.61 Å, none of bridged La2–La2 at 3.85 Å, all of La2–La2 at 5.15 Å and all of La1–La1 at 5.23 Å opposed. With the two compared states relaxed and with the full k-points, this state lies 6.8 meV per La below parallel spins. Most of the moment lies outside the spheres of the atoms that count as magnetic, so these energies aren't couplings between those atoms' spins. The list leaves out the starts that lost their opposed spins, or that were compared only on other k-points, and some higher states. With the full k-points, the start that is lowest in the list ends 1.5 meV per La above this order, before either is relaxed."]}}